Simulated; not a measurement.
{"formula": "Pd3P2S8", "space_group": "P-3m1", "property": "point defect", "of": {"defect": "interstitial Li"}, "method": {"name": "r²SCAN+rVV10 supercell at one k-point, searched from several starting structures in PBEsol, corrected for its size, and set against HSE06's band edges", "program": "VASP 6.6.1, with our DFT code for the band edges and the permittivity, and pydefect 0.10.1 for the correction", "known_error": "This sort of defect wasn't checked systematically, but donors' levels deeper than 0.1 eV were 0.4 eV from measured ones on average, and anion vacancies' 0.6 eV; formation energies were 0.5 eV off for Schottky and Frenkel pairs, nearly all in halides, and a like calculation of neutral oxygen vacancies was 0.8 eV off."}, "notes": ["Charges from +1 to −1 were calculated, in a supercell of 52 atoms whose images lie 10.0 Å apart. There, at one mean-value k-point, away from Γ, VASP relaxed seven defect structures with PBEsol, and then, with r²SCAN+rVV10, the best at each charge that the defect held. A relaxation stops, often at its first step in the second functional, once it is predicted to gain under 4 meV more in the first or 8 meV in the second, and that gain is counted. One that runs out of steps may have up to 50 meV left. The size correction (after Kumagai and Oba) uses a static permittivity of 6.9 to 8.1 by axis.", "Only its likeliest places were calculated, so a lower one may have been missed. Only the nearest neighbours are listed, so longer bonds may be left out. In such a compound of Pd, HSE06's gap may be too wide as well as too narrow, and the levels' depths err with it. The edges' error also passes into the formation energies of charged states, and of those with a shallow or localised carrier.", "The remaining notes are on the crystal's structure and ground state.", "The gap in r²SCAN+rVV10 is typically 20 to 30% too narrow, by our tests."], "caution": "Some of these results are doubtful; see the notes after them.", "values": {"host_band_gap_eV": 2.6, "stable_charges": [1, 0], "further_charges_may_be_stable": true, "transition_levels": [{"charges": "+1/0", "above_valence_band_eV": null, "below_conduction_band_eV": null}], "formation_energy_with_fermi_level_at_valence_band_top_eV": {"+1": -0.46, "0": null}, "formation_energy_with_fermi_level_in_mid_gap_eV": 0.83, "growth_for_these_energies": {"favours_the_defect": "most", "chemical_potentials_from_elements_at_0_K_eV": {"Li": -2.54}, "in_equilibrium_with": ["solid PdPS from the Materials Project", "solid PdS from the Materials Project", "solid Li₄P₂S₆"]}, "unpaired_electrons": {"+1": 0, "0": 1}}, "structure": {"cell": {"a": 6.882, "c": 7.242}, "sites": [["Pd", "3e", 0.5, 0, 0], ["P", "2d", "1/3", "2/3", 0.3333], ["S", "2d", "1/3", "2/3", 0.5972], ["S", "6i", 0.1794, 0.8206, 0.1872]], "relaxed_in": "r²SCAN+rVV10", "starting_structure": "a measured one from the Crystallography Open Database"}, "ground_state": {"method": "r²SCAN+rVV10", "program": "our DFT code", "energy_above_hull_meV_per_atom": 0, "magnetic_order": "none"}, "notes_on_the_results": {"notes": ["Aligned by the mean electrostatic potential, HSE06's valence-band top lies 0.57 eV below r²SCAN+rVV10's, and its conduction-band bottom 0.36 eV above r²SCAN+rVV10's, whose gap is 1.67 eV with the supercell's settings. Unless it is said below, a deep level stays put while those edges move, so its depth changes by that edge's shift.", "It isn't known whether the defect can turn negative.", "At a charge of +1, it has 6 S at 3.01 to 3.19 Å. At a charge of 0 the defect has the localised electron. 44% of its orbital is on one Pd, with 32% in all on four S and 6% on another Pd, up to 6.9 Å away. The first Pd's 4 bonds to S, of 2.35 Å, lengthen by between 0.07 and 0.11 Å.", "From its element at 0 K, whatever else that would form, it costs 2.54 eV less.", "The following capture's numbers are only for information, and aren't settled, since the energy of one of its two charges isn't. At a charge of 0 the defect can capture a hole from the valence-band top, which frees 2.11 eV. The atoms then move, by 2.1 amu^½ Å in mass-weighted distance, and give 0.20 eV to phonons, so the emission peaks at 1.91 eV. By the forces that set off that motion, the phonons' mean energy is 34 meV, and so the Huang–Rhys factor is 5.9. That makes the band 0.19 eV wide at half its height in the cold, and 0.26 eV at 300 K. The two states' parabolas cross 4.6 eV up, which is the classical barrier to capture without light. Any error in HSE06's gap passes into these energies.", "At a charge of 0 the electron is loosely trapped. In our tests such ones came out up to 1.1 eV deeper than in HSE06, so that charge's energy and levels aren't settled.", "These numbers aren't settled, and are only for information. With the Fermi level at the valence-band top, the formation energy came out at 1.65 eV at a charge of 0. A localised carrier's energy is from an orbital of the distorted cell without it, and moves with its band edge from r²SCAN to HSE06. Counted from the valence-band top, the runs put the level (+1/0) at 2.11 eV.", "With the Fermi level less than 0.46 eV above the valence-band top its energy is below zero, so it would form until it had pushed the Fermi level back."]}, "run_times": {"this_property": ["Our DFT code, r²SCAN single point, 2 runs (13 atoms): 10 s (48 k-points) and 12 s (144 k-points) on 4 vCPUs (AMD EPYC).", "Our DFT code, r²SCAN single point with band energies, 3 runs (13 atoms): from 9 s (48 k-points, bands at 19 k-points) to 13 s (48 k-points, bands at 40 k-points) on 4 vCPUs (AMD EPYC), summing to 33 s.", "Our DFT code, HSE06 single point (13 atoms, 48 k-points): 34 s on 16 vCPUs (AMD EPYC).", "Our DFT code, r²SCAN DFPT Γ-point phonons, permittivity and Born charges with their ground state (13 atoms, 4×4×4 k-mesh, further k-points of its own for the field's response): 40 s on 16 vCPUs (AMD EPYC).", "pydefect, finite-size charge corrections, 14 runs: 2 to 3 s each on 4 vCPUs, summing to 31 s.", "Its runs, timed or not, include those on the perfect crystal, and any on an element, but not those behind its hull of competing phases."]}}